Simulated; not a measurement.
{"formula": "BeSiN2", "space_group": "Pna2_1", "property": "point defect", "of": {"defect": "Si on Be's site"}, "method": {"name": "HSE06 supercell at one k-point, with the atoms held where r²SCAN left them after a search in PBEsol, and corrected for its size", "program": "VASP 6.6.1, with our DFT code for the band gap and the permittivities, and pydefect 0.10.1 for the correction", "known_error": "This sort of defect wasn't checked systematically, but donors' levels deeper than 0.1 eV were 0.3 eV from measured ones on average, and anion vacancies' 0.5 eV."}, "notes": ["Charges from +2 to 0 were calculated, in a supercell of 128 atoms whose images lie 11.0 Å apart. There, at one mean-value k-point, away from Γ, VASP relaxed eight defect structures with PBEsol, and then, with r²SCAN, the best at each charge that the defect held. A relaxation stops, often at its first step in the second functional, once it is predicted to gain under 4 meV more in the first or 8 meV in the second, and that gain is counted. One that runs out of steps may have up to 50 meV left. The size correction (after Kumagai and Oba) uses a static permittivity of 8.0 to 9.1 by axis.", "Only the nearest neighbours are listed, so longer bonds may be left out.", "The remaining notes are on the crystal's structure and ground state.", "The gap in r²SCAN is typically 20 to 30% too narrow, by our tests."], "caution": "Some of these results are doubtful; see the notes after them.", "structure": {"cell": {"a": 4.971, "b": 5.741, "c": 4.673}, "sites": [["Be", "4a", 0.083, 0.1253, 0], ["Si", "4a", 0.0851, 0.6251, -0.0003], ["N", "4a", 0.0847, 0.1281, 0.3795], ["N", "4a", 0.0791, 0.6221, 0.374]], "relaxed_in": "r²SCAN", "starting_structure": "a measured one from the Crystallography Open Database"}, "values": {"host_band_gap_eV": 6.5, "stable_charges": [2, 0], "further_charges_may_be_stable": true, "transition_levels": [{"charges": "+2/0", "above_valence_band_eV": 4.68, "below_conduction_band_eV": 1.82}]}, "ground_state": {"method": "r²SCAN", "program": "our DFT code", "energy_above_hull_meV_per_atom": 0, "magnetic_order": "none"}, "notes_on_the_results": {"notes": ["VASP then ran HSE06 on three of the defect's structures and on the perfect cell, with the atoms held. Those are the states that were stable in r²SCAN or might become so, and the hybrid hasn't tested any other charge. The valence-band top is the perfect cell's highest level, moved by r²SCAN's step from its k-point to the true top, and the gap of 6.5 eV is HSE06's by our DFT code.", "As the Fermi level rises through the gap, the defect's charge goes from +2 to 0. (+2/0) lies 4.68 eV above the valence-band top and 1.82 eV below the conduction-band bottom. It takes more than one electron at once (negative U), and there the charge +1 lies 0.15 eV higher. No negative state was found to be stable in the gap.", "Counting from the valence-band top, the study from r²SCAN's energies, in the same gap, has (+2/0) at 4.76 eV.", "At a charge of +2, it has 4 N at 1.74 Å, where Be had 4 N at 1.77 Å. At a charge of 0, it has 4 N at 1.78 to 2.02 Å, where Be had 4 N at 1.77 Å, and lies 0.4 Å off the site.", "No run was made at a negative charge, since the search stops where PBEsol shows no level of the defect's own for more electrons, so such a state isn't ruled out.", "HSE06 often makes so wide a gap too narrow, by a few tenths of an eV or, in the widest, by over 2 eV, so levels may lie further from one edge or both than is given, and one just inside the true gap may be missed."]}, "run_times": {"this_property": ["Our DFT code, r²SCAN single point (16 atoms, 72 k-points): 4 s on 4 vCPUs (AMD EPYC).", "Our DFT code, HSE06 single point with band energies (16 atoms, 54 k-points, bands at 3 k-points): 18 s on 16 vCPUs (AMD EPYC).", "Our DFT code, r²SCAN single point with band energies (16 atoms, 180 k-points, bands at 4 k-points): 16 s on 4 vCPUs (AMD EPYC).", "Our DFT code, r²SCAN DFPT Γ-point phonons, permittivity and Born charges with their ground state (16 atoms, 72 k-points, further k-points of its own for the field's response): 11 s on 16 vCPUs (AMD EPYC).", "pydefect, finite-size charge corrections, 8 runs: 2 s each on 4 vCPUs (Intel Xeon), summing to 16 s.", "Its runs, timed or not, include those on the perfect crystal, and the semilocal search for the defect's structures."]}}